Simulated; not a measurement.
{"formula": "FePt4", "space_group": "R-3m", "property": "optical response and colour of a metal", "method": {"name": "r²SCAN", "program": "dft", "known_error": "In our tests on 21 metals, its reflectance near 633 nm missed the measured one by 4 percentage points in the median, but by 19 to 28 in copper, TiN and AuAl₂, and in an earlier test by 38 in VN."}, "notes": ["The spectrum is that of independent particles, without local fields or spin–orbit coupling. The free electrons' damping isn't calculated, but taken as 0.1 eV. The transitions between bands are smeared by 0.1 eV, and their lifetimes, which would smooth peaks and dips, are left out.", "A reflectance is a flat surface's at normal incidence, and the colour is that of its mirror reflection in daylight. They and ε are means over polarisations. The film is free-standing and has that mean ε, and the sunlight is AM1.5G. The sphere is far smaller than the wavelength, and a value for a range is a mean over photon energy.", "These are the figures of the magnetic order that is given, and can change much with that order. The plasma energy and colour can be far off if the moments are false.", "The lowest plasmon is taken as the first energy at which ε₁ rises through zero with an ε₂ under 2, or under 5 if that zero is sharp.", "The remaining notes are on the crystal's structure and ground state.", "Another structure of this formula, one from Alexandria in space group I4/m, lies 47 meV per atom below the crystal.", "r²SCAN puts the magnetic metals Cr, Fe and Co too low in energy beside many of their compounds, so one that has been made can seem unstable, most of all where that element is among its competing phases.", "r²SCAN can give a metal moments that are too large, or that the real one lacks, and can choose the wrong order."], "values": {"unscreened_plasma_energy_of_free_electrons_eV": 7.04, "least_unscreened_plasma_energy_over_polarisations_eV": 4.91, "polarisation_of_plasmon_and_onset": "across c", "lowest_plasmon_eV": null, "interband_onset_eV": null, "reflectance_percent": {"450 nm": 64, "550 nm": 70, "633 nm": 74, "650 nm": 74}, "permittivity_at_633_nm": {"ε1": -18, "ε2": 23}, "interband_ε2": {"0.5 eV": 111, "0.75 eV": 62, "1 eV": 45, "1.25 eV": 38, "1.5 eV": 31, "2 eV": 21, "3 eV": 14, "5 eV": 5.3}, "plasmonic_quality_−ε1/ε2_at_633_nm": 0.81, "colour_CIELAB": {"L*": 87, "a*": 1, "b*": 5, "C*": 5}, "sunlight_absorbed_by_an_opaque_piece_percent": 25, "daylight_through_a_10_nm_film_percent": 19, "width_of_hyperbolic_range_eV": 0.0, "absorption_of_a_small_sphere_in_water_um2_per_um3": {"400 to 700 nm": 12, "700 to 1350 nm": 2.6}, "mean_interband_ε2_from_800_to_2500_nm": 52}, "structure": {"cell": {"a": 2.754, "c": 33.817}, "sites": [["Fe", "3a", 0, 0, 0], ["Pt", "6c", 0, 0, 0.2014], ["Pt", "6c", 0, 0, 0.3948]], "relaxed_in": "r²SCAN", "starting_structure": "a guess, made by putting other elements into another crystal's structure, and relaxing or resizing it with learned potentials"}, "ground_state": {"method": "r²SCAN", "program": "dft", "energy_above_hull_meV_per_atom": 112, "magnetic_order": "ferromagnetic"}, "notes_on_the_results": {"notes": ["The free electrons' plasma energy is 7.04 eV (7.9 across c and 4.9 along c). The plasmon is given for light polarised across c, where the crystal conducts best. That polarisation's ε₁ first rises through zero at 6.37 eV, but with an ε₂ of 3.7 that is too damped to count as a plasmon. With such a loss a zero counts only if its width is under a fifth of its energy, and this one's width is 3.42 eV. That polarisation has no plasmon up to 24 eV.", "For light polarised across c, the ε₂ of the transitions between bands is already over 1 at 0.3 eV, the lowest energy that is looked at, so no onset is given.", "At 633 nm, by axis, ε is −23 + 20i across c and −9.0 + 29i along c. Depending on the polarisation, it reflects 78% across c and 65% along c, a contrast of 13 points.", "The absorption of a small sphere of it in water has no strong, clear peak between 0.5 and 5 eV, but rises to 99 μm² per μm³ by 5 eV. The sphere's plasmon needs ε₁ near −3.5 and a small ε₂."]}, "run_times": {"this_property": ["r²SCAN single point with independent-particle optics (5 atoms, 1,568 k-points, 99 bands, k·p interpolation between the k-points, spin-polarised): 2.3 min on 4 vCPUs (AMD EPYC)."]}}